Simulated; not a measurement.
{"formula": "Ca3InSn3", "space_group": "C2/m", "property": "Bader charges", "method": {"name": "r²SCAN, with Bader's analysis of the density", "program": "our DFT code", "known_error": "In our tests on over 100 crystals, our DFT code's and VASP's mean charges of an element differed by 0.01 e in the median, and by about 0.3 e at most, in perchlorates, where our DFT code's match a calculation with all the electrons."}, "notes": ["Sites are numbered by element in the order of the structure's list, and are given only where an element's atoms differ by 0.05 e or more.", "A Bader charge is not an oxidation state: in a salt it's usually smaller, and in an alloy it also counts how the atoms share the space.", "Our own script averages the atoms' charges, and gives any maximum of the density on a bond between two like atoms of a non-metal or metalloid to those atoms.", "Electrons between the atoms, as in an electride, count as an atom's unless the density has a maximum there.", "The values leave out spin–orbit coupling."], "structure": {"cell": {"a": 11.823, "b": 4.812, "c": 15.144, "beta": 107.26}, "sites": [["Ca", "4i", 0.0105, 0, 0.3751], ["Ca", "4i", 0.1062, 0, 0.9248], ["Ca", "4i", 0.221, 0, 0.2232], ["In", "4i", 0.2877, 0, 0.6139], ["Sn", "4i", 0.3637, 0, 0.4459], ["Sn", "4i", 0.3881, 0, 0.9249], ["Sn", "4i", 0.4991, 0, 0.2238]], "relaxed_in": "r²SCAN", "starting_structure": "a calculated one from the Alexandria database"}, "values": {"mean_charges_e": {"Ca": 1.36, "In": -0.4, "Sn": -1.23}, "charges_of_unlike_sites_e": {"Sn1": -0.89, "Sn2": -1.37, "Sn3": -1.42}, "mean_basin_volumes_Å3": {"Ca": 16.2, "In": 30.9, "Sn": 42.0}}, "ground_state": {"method": "r²SCAN", "program": "our DFT code", "energy_above_hull_meV_per_atom": 37, "magnetic_order": "none"}, "run_times": {"this_property": ["Our DFT code, r²SCAN single point with Bader charges (14 atoms, 240 k-points): 23 s on 16 vCPUs (AMD EPYC)."]}}